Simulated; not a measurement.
{"material": "amorphous Sb₃₃In₁₁Se₅₆", "family": "infrared chalcogenide glasses", "design": {"base": "Se", "second": "Sb", "second_percent": 33, "third": "In", "third_percent": 11, "fourth": null, "fourth_percent": 0}, "nominal_atomic_percent": {"In": 11.0, "Sb": 33.0, "Se": 56.0}, "method": "One cell of this glass, which learned potentials quenched from the melt and DFT then relaxed. One cell's values scatter about the glass's. The melts were cooled under a load, which was chosen to bring six trial glasses near their measured densities. So fast a quench leaves more disorder than a real glass has, and the composition may really crystallise or unmix. VASP then calculated the cells in r²SCAN+rVV10 at one k-point, without spin. A cell counts as relaxed if no force is over 0.15 eV/Å. A learned potential proposes how the ions follow a strain or a field, and directions in which it slides are pinned. That can leave one cell's modulus a fifth too high. The moduli are Voigt's averages, an upper bound. Neighbours are counted within 0.4 Å of the sum of their covalent radii but not across four-membered rings, and their means are over the atoms. The mean bond length averages each kind of bond's median. The formation energy is from the elements' crystals and molecules, whose runs had their own cutoff and k-meshes, with no correction. The electrons' responses are plain r²SCAN's. The spectrum is of independent electrons on a finer mesh, with the empty bands raised by HSE06's shift. Tauc's line is fitted where α is 100,000 to 400,000 per cm. The index is at 1550 nm, from that spectrum alone. The index leaves out the defects' absorption, below the Tauc gap or under 0.25 eV in r²SCAN. A nearly gapless cell's index can be a fifth from the others'.", "check_against_measurements": {"summary": "Against measurements on chalcogenide films and glasses, this method's mean error, and its root-mean-square error in a change, were: density 3% low and 4% (32 cases, and 1 with no value); Young's modulus 14% low and 20% (32 cases); index 7% high and 11% (18 cases); dielectric constant κ 4% high and 24% (8 cases, and 2 with no value); Tauc gap 22% low and 29% (27 cases). Over amorphous materials of all sorts, they were 1% high and 2% for 50 bond lengths, and 1% high and 13% for 53 coordination numbers. Between like materials the Tauc gap did no better than predicting no change. There were too few cases to judge dielectric constant κ. No formation energy or thermal conductivity was compared.", "properties": {"density": {"bar": "met", "least_change_taken_as_resolved": "10%"}, "Young's modulus": {"bar": "missed, with an error in a change of 20%, against a bar of 13% and 44% for predicting no change", "least_change_taken_as_resolved": "22%"}, "refractive index": {"bar": "missed, with an error in a change of 11%, against a bar of 3.5% and 22% for predicting no change", "least_change_taken_as_resolved": "13%"}, "mean bond length": {"bar": "missed, with an error in a change of 2.7% among films, against a bar of 2% and 22% for predicting no change", "least_change_taken_as_resolved": "4%"}, "mean coordination number": {"bar": "missed, with an error in a change of 13% (15% among films), against a bar of 10% and 69% for predicting no change", "least_change_taken_as_resolved": "17%"}}, "failed": {"Tauc gap, between like materials": "an error in a change of 29%, against a bar of 9% and 24% for predicting no change"}}, "atoms_in_the_cell": {"In": 11, "Sb": 33, "Se": 56}, "density_g_per_cm3": 5.373, "youngs_modulus_gpa": 19.339, "mean_coordination": 2.86, "mean_bond_length_angstrom": 2.696, "formation_energy_ev_per_atom": -0.257, "static_dielectric_constant": 28.906, "refractive_index": 3.446, "tauc_gap_ev": 1.16, "bulk_modulus_gpa": 15.703, "shear_modulus_gpa": 7.468, "electronic_dielectric_constant": 10.968, "hse06_gap_between_levels_at_gamma_ev": 1.248, "failures": [], "structure_from_the_learned_potential": {"cubic_cell_side_angstrom": 14.222, "positions_angstrom": {"In": [[6.003, 12.501, 9.994], [11.343, 4.439, 11.039], [11.722, 3.0, 0.542], [9.983, 11.325, 9.191], [2.668, 13.427, 4.715], [1.862, 12.407, 8.512], [7.418, 6.162, 2.877], [5.622, 1.005, 13.061], [8.864, 14.169, 7.024], [8.029, 3.911, 13.927], [10.993, 6.41, 14.134]], "Sb": [[0.999, 1.503, 11.86], [2.788, 0.389, 1.355], [10.678, 8.555, 3.489], [13.757, 13.379, 11.025], [12.428, 8.059, 7.775], [11.776, 4.096, 5.758], [7.747, 8.369, 5.969], [0.288, 5.827, 2.551], [4.638, 2.141, 7.086], [6.739, 5.806, 7.55], [13.358, 11.458, 4.735], [4.076, 11.682, 13.073], [8.615, 2.489, 4.026], [12.042, 9.827, 11.717], [12.637, 13.62, 8.006], [4.031, 6.269, 10.691], [4.112, 9.293, 7.368], [0.771, 11.466, 14.106], [12.528, 13.111, 13.661], [1.848, 3.384, 5.116], [9.373, 0.195, 0.006], [6.841, 10.032, 2.572], [8.058, 2.142, 10.42], [3.944, 4.299, 1.98], [1.224, 6.23, 5.287], [0.654, 3.438, 8.356], [6.055, 8.41, 13.179], [8.926, 7.531, 10.27], [5.563, 11.371, 5.736], [0.453, 5.925, 10.684], [9.723, 12.795, 3.268], [2.431, 9.172, 4.247], [0.193, 8.574, 0.023]], "Se": [[11.816, 11.335, 2.603], [6.502, 11.006, 12.333], [8.764, 5.172, 9.084], [6.243, 3.344, 11.823], [11.163, 13.396, 5.83], [0.666, 3.235, 2.796], [10.411, 14.12, 9.308], [0.22, 13.789, 4.191], [4.142, 13.29, 6.86], [9.338, 6.602, 4.843], [12.717, 8.202, 5.212], [11.564, 7.42, 10.777], [12.256, 5.354, 7.948], [4.815, 9.447, 0.963], [6.103, 7.867, 9.017], [13.446, 2.211, 6.494], [10.061, 4.793, 1.819], [2.182, 6.995, 8.987], [12.537, 11.011, 8.617], [9.549, 2.911, 6.515], [4.716, 4.38, 8.368], [10.127, 2.422, 12.709], [5.005, 13.264, 0.732], [3.885, 11.327, 3.61], [1.12, 11.422, 11.495], [13.059, 4.952, 13.533], [13.801, 1.18, 14.138], [7.382, 0.341, 4.858], [3.632, 8.24, 12.365], [5.793, 7.977, 4.15], [9.217, 10.293, 4.812], [3.639, 5.309, 4.708], [8.496, 11.987, 1.13], [7.749, 14.044, 11.665], [3.421, 2.39, 14.066], [2.468, 1.482, 8.54], [10.972, 0.825, 2.121], [6.555, 4.033, 4.269], [6.492, 0.943, 8.586], [1.598, 10.164, 6.49], [5.921, 5.543, 0.692], [2.431, 6.258, 1.19], [13.322, 2.379, 10.222], [0.523, 8.332, 11.676], [7.369, 1.692, 0.996], [8.411, 8.309, 1.463], [2.283, 4.593, 11.843], [9.6, 10.673, 11.667], [4.019, 13.781, 11.346], [11.762, 8.934, 0.08], [9.87, 8.701, 7.955], [7.67, 11.781, 7.999], [3.975, 10.717, 9.489], [0.484, 10.061, 2.869], [3.942, 1.165, 3.525], [8.826, 6.141, 12.769]]}}, "structure_relaxed_by_dft": {"cubic_cell_side_angstrom": 14.421, "positions_angstrom": {"In": [[6.177, 12.558, 10.375], [11.484, 4.437, 11.001], [11.924, 2.932, 0.256], [10.179, 11.518, 9.199], [2.934, 13.63, 4.913], [2.035, 12.385, 8.69], [7.711, 6.175, 2.806], [5.718, 0.876, 13.312], [9.126, 14.322, 7.077], [8.155, 3.915, 14.038], [10.927, 6.519, 14.134]], "Sb": [[1.133, 1.37, 11.926], [2.973, 0.134, 1.448], [10.788, 8.833, 3.511], [14.046, 13.529, 10.986], [12.642, 8.326, 7.712], [12.061, 4.387, 5.794], [7.751, 8.161, 6.203], [0.208, 5.888, 2.681], [4.298, 2.232, 7.374], [6.873, 5.78, 7.66], [13.625, 11.668, 4.822], [4.249, 11.633, 13.366], [8.846, 2.555, 4.23], [12.175, 9.868, 11.852], [12.777, 14.02, 7.97], [4.049, 6.139, 10.721], [4.167, 9.24, 7.636], [0.663, 11.645, 14.133], [12.766, 13.375, 13.614], [1.87, 3.434, 5.139], [9.522, 0.221, 0.061], [6.876, 10.072, 2.655], [7.874, 2.213, 10.506], [3.711, 4.559, 1.887], [1.449, 6.266, 5.315], [0.769, 3.529, 8.706], [6.147, 8.13, 13.671], [9.128, 7.717, 10.312], [5.726, 11.316, 6.065], [0.42, 5.974, 11.102], [9.944, 12.793, 3.323], [2.499, 9.394, 4.408], [14.273, 8.797, 0.28]], "Se": [[12.208, 11.762, 2.579], [6.634, 11.006, 12.583], [9.062, 5.418, 9.09], [6.201, 3.355, 12.124], [11.399, 13.942, 5.731], [0.872, 3.345, 2.694], [10.536, 14.413, 9.34], [0.411, 14.026, 4.814], [4.353, 13.3, 7.092], [9.582, 6.851, 4.821], [12.933, 8.421, 5.148], [11.72, 7.457, 10.914], [12.578, 5.668, 7.956], [4.823, 9.439, 1.072], [6.121, 7.806, 9.17], [13.804, 2.557, 6.569], [9.917, 4.903, 1.61], [2.027, 7.234, 9.413], [12.676, 11.405, 8.42], [9.907, 3.142, 6.603], [3.619, 4.596, 8.01], [10.193, 2.528, 12.745], [5.204, 13.247, 0.807], [4.095, 11.429, 3.861], [1.065, 11.448, 11.547], [13.135, 5.107, 13.875], [14.106, 1.158, 14.194], [7.427, 0.632, 5.274], [3.832, 8.018, 12.561], [5.968, 8.024, 4.192], [9.369, 10.611, 4.763], [3.805, 5.309, 4.524], [8.81, 12.194, 1.078], [7.845, 14.31, 11.78], [3.463, 2.051, 14.252], [2.161, 1.292, 8.678], [11.234, 1.059, 1.946], [6.831, 4.174, 4.318], [6.151, 1.089, 8.919], [1.616, 10.209, 6.687], [5.95, 5.633, 0.737], [2.223, 6.6, 1.216], [13.518, 2.349, 10.479], [0.518, 8.346, 12.268], [7.458, 1.676, 0.974], [8.497, 8.445, 1.472], [2.305, 4.575, 12.09], [9.798, 10.9, 11.686], [4.102, 13.754, 11.637], [11.622, 9.121, 14.386], [10.07, 8.912, 7.946], [7.762, 12.097, 8.189], [4.154, 10.73, 9.702], [0.707, 10.525, 2.964], [4.081, 1.144, 3.536], [8.767, 6.246, 12.74]]}}, "run_times": ["melt and quench on a learned NEP in LAMMPS, and an anneal on PET-MAD-S 1.6, 6 runs (100 atoms): 1,189 to 2,197 s each on 4 vCPUs (AMD EPYC).", "r²SCAN+rVV10 relaxation in VASP, 6 runs (100 atoms): 815 to 1,706 s each on 16 vCPUs (AMD EPYC, Intel Xeon).", "r²SCAN response to a field in VASP, 4 runs (100 atoms): 2,097 to 3,940 s each on 16 vCPUs (AMD EPYC).", "r²SCAN+rVV10 force constants in VASP, 4 runs (100 atoms): 498 to 772 s each on 16 vCPUs (AMD EPYC).", "r²SCAN+rVV10 elastic constants in VASP, 6 runs (100 atoms): 589 to 1,588 s each on 16 vCPUs (AMD EPYC, Intel Xeon).", "HSE06 levels in VASP, 4 runs (100 atoms): 148 to 294 s each on 16 vCPUs (AMD EPYC, Intel Xeon).", "r²SCAN optical spectrum in VASP, 4 runs (100 atoms): 462 to 715 s each on 16 vCPUs (AMD EPYC)."]}